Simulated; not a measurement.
{"film": "amorphous In–Y oxide (In:Y = 5:1)", "defect": "one H in an oxygen vacancy", "series": "Single H atoms in oxygen vacancies in amorphous In–Y oxide (In:Y = 5:1), from site to site", "method": "Plane-wave PAW DFT in our DFT code, at the one k-point (¼, ¼, ¼) and at the film's own fixed lattice. r²SCAN found the structures, with the middle of a smooth cutoff at 330 eV in the searches and then at 540 eV. HSE06, DD-PBE0 and HISS are single points at those structures, at 510 eV. DD-PBE0 has 1/ε∞ = 0.248 of exact exchange, by the film's calculated ε∞, and HISS is a double range-separated hybrid. An even number of electrons was relaxed without spin, and then tested for a lower magnetic state in r²SCAN, but in the hybrids only at saddles with a narrow gap. \"HSE06, relaxed\" is no single point, but has each structure converged again in HSE06. At each charge DFT relaxed starting structures about the site, and for a full shell that stayed there a learned potential proposed more. The lowest form at the site was taken, which needn't be the lowest in the cell. Where hops were searched, it then settled, step by step, into any lower minimum that it reaches with its electrons kept, either over less than 0.2 eV or, if that minimum is no hop away, by a way no higher than its lowest hop. Values are for the settled form unless they say otherwise. Only forms with the H on metal were searched, and a hydroxyl beside trapped electrons may lie lower, as one did by 1.1 eV in r²SCAN in a cell of amorphous SnO₂. Further electrons count as the defect's if a metal within 4.2 Å of the H has a good share of them, so their trap may be a new bond beside it. Some starts at −1 moved metals, an O or the H by 1 to 3 Å to make room for one, and how fast such a form arises is unknown. The learned potential followed up only the first round of those starts, and only where that gave a new or lower form. A formation energy has the Fermi level at the conduction edge, counts O from ½O₂ and H from ½H₂ at rest, and has Kumagai and Oba's correction for a charge's images. A level (q/q′) is the Fermi level at which those charges tie. Levels are counted from the same method's conduction edge in the perfect cell, with its atoms at rest, so a negative one is in the gap and a positive one in the band. That edge is at Γ, from a 2×2×2 mesh. Electrons that spread over more than a quarter of the atoms are the band's, and give no value. Atoms' shares and charges, lengths and harmonic wavenumbers are r²SCAN's. A free energy adds the ideal gas and three modes for each atom that comes or goes, and no other change in the film's vibrations or edges. To see whether the glass itself had relaxed, each full shell's form was undone, with any missing O put back in the best of up to 25 holes. A form one hop away wasn't, and may include such a gain. It's the end of one of the lowest few hops, and others may end lower. A metal counts as bonded to O and to H within 2.65 and 2.45 Å for In and 2.95 and 2.7 Å for Y. A bond to O is broken or made if it passes that by 0.15 Å on both sides. Coordinates are in Å from the O, the vacant site, the H or the middle of two H.", "film's_making": "The film is modelled by 6 cubic and periodic cells of 150 atoms, with no surface and no hydrogen of their own. They're fully oxidised (In at +3, Y at +3), so no cation dopes them, and they have no carriers. A learned potential cooled each from a melt, at 30 K/ps from 1,900 to 700 K, at no pressure. Its cations began mixed at random, and cells so small can't show whether they would separate. 2 more of this film's cells were dropped for beginning to crystallise. r²SCAN relaxed the cells to zero pressure, though a cube keeps a shear stress, mostly of 1 to 2 GPa, and aged them: it put a vacancy (neutral, and +2) or a proton at each O, or a hydride beside each metal atom, relaxed, undid that and relaxed again, and kept forms that were over 0.04 eV lower with no O–O or metal–metal bond. A wider search can still find lower ones. A sputtered or ALD film isn't made so, and its structure may differ.", "known_errors": "A random sample of defects was repeated, across some tens of amorphous oxides of In or Sn with various other cations. At the same structures, 34 r²SCAN levels differed in VASP by 0.03 eV, and 70 formation energies by 0.05 (root mean squares; 2 and 4% of the gap). From each method's conduction edge, 136 levels lay on average 0.53 eV higher in r²SCAN than in the RPA with G₀W₀'s edge, and 0.38 higher in HSE06 (20 and 14% of G₀W₀'s gap). DD-PBE0's and HISS's differed from the RPA's by 2 and 4% of it (root mean squares), though their gaps are 19 and 23% wider. None of those was a one-electron level, or that of a hydroxyl's own search. The following tests are of the same methods in amorphous In–Ga–Zn oxides, and not in this film. At 34 sites r²SCAN's search was repeated with twice the effort and another seed. Of their 60 forms, 49 kept their energy within 0.05 eV. Seven came out lower, by up to 0.4 eV (about 30% of r²SCAN's gap), and four higher, by up to 0.75. Forms in five compositions were relaxed again in cells eight times as large, in r²SCAN at the lower cutoff and with no new search. Some bare vacancies then gave their electrons to the band, and fell by 0.4 to 1.5 eV (30% of r²SCAN's gap or more), so the small cell can hold forms that a film wouldn't. They were all three neutral ones whose filled level lay within 0.3 eV of the conduction edge, three of 13 from there to 0.7, and seven of nine at +1 within 0.6, but none of 13 deeper forms. With electrons kept at the defect, 39 levels moved by 0.05 eV (root mean square; 4% of that gap), and 81 formation energies by 0.06, but 20 others, in which more than five atoms move over 0.5 Å, by 0.18 (15%). Those tests were made before starts that rearrange the film were added at −1. With about twice the starts, that form's energy then stayed within 0.05 eV at 11 of 16 sites, fell at two, by up to 0.7 eV (about half of r²SCAN's gap), and rose at three, by up to 0.5. In cells eight times as large, 20 forms with two electrons trapped beside one H were relaxed again too. Five of the nine whose filled level lay over r²SCAN's conduction edge or within 0.3 eV of it gave them to the band, but none of 11 deeper ones. With their electrons kept, their levels moved by 0.05 eV (root mean square; 3% of r²SCAN's gap).", "lab_check": "Nothing that this method gives for defects in this film has been checked against measurements. Against six measured amorphous oxides with Sn or Mg, HSE06's gaps were on average 31% too narrow, and HISS's and DD-PBE0's 12 and 15% off (root mean squares). What follows is of the same method in oxides of In, Ga and Zn alone. We found no measured thermodynamic level or formation energy of this defect in an amorphous film, so those and their trends with composition are unchecked. In crystalline ZnO, r²SCAN makes H on an O site a shallow donor, as is observed. Five of hydrogen's harmonic wavenumbers in crystalline ZnO and In₂O₃ were 5.3% from measured ones in r²SCAN (root mean square, with the stretches' anharmonicity taken out), which just misses our bar of 5%. This defect's two were 8% low and 5% high. HSE06's gap of amorphous InGaZnO₄ is 21% under measured ones, and DD-PBE0's and HISS's are 8 to 9% over.", "cell": {"atoms": "In50 Y10 O90", "side_Å": 12.64, "film's_density_g/cm³": 6.63}, "site": "cell 5, site 71 (In4), an O that was chosen at random, apart from its cell's others", "that_O_in_the_perfect_film": {"its_metals_(and_how_many_O_each_has)": "In at 2.11 Å (5 O), In at 2.16 Å (5 O), In at 2.23 Å (6 O), In at 2.38 Å (6 O)", "Bader_charge_e": -1.31, "electron's_potential_energy_over_the_mean_at_O_eV": -0.31, "atoms_within_3.5_Å_xyz": "O 0.00 0.00 0.00; In -1.34 1.23 -1.07; In 0.68 -2.04 0.22; In 2.11 0.70 0.10; In -1.11 0.19 2.09; O 0.15 -1.58 2.23; O -2.05 1.81 0.84; O 2.53 -1.37 -0.69; O -2.73 -0.88 1.08; O 2.06 1.09 -2.02; O 1.58 2.73 0.10; O 0.13 1.70 2.87; O 2.67 -0.06 2.03; O -1.55 0.45 -3.03"}, "cell's_gap_eV": {"r²SCAN": 1.56, "HSE06": 2.49, "DD-PBE0": 3.17, "HISS": 3.35, "HSE06, relaxed": 2.53}, "calculated_static_permittivity_in_the_correction": 16.1, "charges": [{"charge": "+1", "starting_structures": "28", "hydrogen_is": "H on metal", "hydrogen": [{"nearest_O_Å": 2.715, "its_metals": "In at 1.85 Å (4 O), In at 1.98 Å (4 O)", "Bader_charge_e": -0.45}], "from_the_chosen_site_Å": 0.43, "film's_change": {"furthest_move": "O by 1.42 Å", "move_over_0.5_Å": "3 O and 2 In", "bonds_broken": "3 In–O and 1 Y–O", "bonds_made": "5 In–O"}, "atoms_within_3.5_Å_xyz": "H 0.00 0.00 0.00; In -0.43 1.61 -0.79; In 0.86 -1.74 0.40; O 0.37 -1.24 2.39; O 1.72 1.33 -1.69; O -2.41 -0.48 1.46; In 2.67 1.01 0.26; O 2.64 -1.02 -0.50; O -1.81 2.21 0.70; In -0.96 0.34 2.88; O -1.54 0.86 -2.53; O 0.76 -2.00 -2.40; O -0.56 -3.18 0.11; O 1.66 2.91 0.36; In -0.89 -0.97 -3.22", "H's_wavenumbers_cm⁻¹": [1551, 727, 461], "formation_energy_eV": {"r²SCAN": 3.32, "HSE06": 3.35, "DD-PBE0": 3.67, "HISS": 4.01, "HSE06, relaxed": 3.37}, "of_which_the_images'_correction_in_r²SCAN_eV": 0.14, "a_lower_form_one_hop_away": {"hop": "from H on metal to a hydroxyl", "barrier_in_r²SCAN_eV": 0.89, "formation_energy_eV": {"r²SCAN": 2.9, "HSE06": 2.66, "DD-PBE0": 2.98, "HISS": 3.41, "HSE06, relaxed": 2.65}}, "to_add_for_a_free_energy_eV": {"for its O, against 0.2 bar of O₂": {"100 °C": -0.38}, "for its H, against 0.05 bar of H₂": {"100 °C": 0.28}, "note": "Those two gases can't be in equilibrium together. In H₂, water sets a far lower potential for O, which wasn't calculated."}}, {"charge": "0", "starting_structures": "5, of which 5 gave electrons to the conduction band", "no_form": "r²SCAN found none here, and the hybrids weren't tried."}, {"charge": "−1", "starting_structures": "68, of which 44 gave electrons to the conduction band, 3 went to another place or bonding and 2 trapped their charge elsewhere in the film", "hydrogen_is": "H on metal", "hydrogen": [{"nearest_O_Å": 2.711, "its_metals": "In at 1.87 Å (4 O), In at 2.04 Å (4 O)", "Bader_charge_e": -0.48}], "trapped_electrons": {"of_the_highest_filled_level": "In with 4 O has 23% (and gains 0.71 e), In with 4 O has 14% (and gains 0.41 e)", "closest_of_those_metals": "In–In at 2.80 Å, against 3.50 in the perfect film"}, "from_the_chosen_site_Å": 0.41, "film's_change": {"furthest_move": "O by 1.41 Å", "move_over_0.5_Å": "3 O and 1 In", "bonds_broken": "4 In–O", "bonds_made": "3 In–O"}, "atoms_within_3.5_Å_xyz": "H 0.00 0.00 0.00; In -1.37 1.13 -0.59; In 0.60 -1.87 0.57; In 2.38 0.86 0.36; O 2.39 -1.21 -0.38; O 1.85 1.21 -1.68; O -2.82 -0.48 0.01; O 0.20 -1.38 2.55; O 1.49 2.77 0.49; O -2.28 2.01 1.06; O 0.54 -2.21 -2.31; O -1.91 0.62 -2.60; O -0.82 -3.27 0.19; In -1.31 0.21 3.11; O -0.64 2.97 -1.58; In 2.23 -0.63 -2.54; O 2.61 0.14 2.31", "H's_wavenumbers_cm⁻¹": [1416, 751, 530], "trapped_electrons'_Kohn–Sham_level_eV": {"r²SCAN": -0.06, "HSE06": -0.55, "DD-PBE0": -1.19, "HISS": -0.99, "HSE06, relaxed": -0.66}, "formation_energy_eV": {"r²SCAN": 4.81, "HSE06": 4.41, "DD-PBE0": 4.12, "HISS": 4.44, "HSE06, relaxed": 4.36}, "of_which_the_images'_correction_in_r²SCAN_eV": 0.05, "to_add_for_a_free_energy_eV": {"for its O, against 0.2 bar of O₂": {"100 °C": -0.38}, "for its H, against 0.05 bar of H₂": {"100 °C": 0.28}, "note": "Those two gases can't be in equilibrium together. In H₂, water sets a far lower potential for O, which wasn't calculated."}}], "level_(+1/−1)_from_the_conduction_edge_eV": {"r²SCAN": 0.75, "HSE06": 0.53, "DD-PBE0": 0.23, "HISS": 0.22, "HSE06, relaxed": 0.5}, "that_level_with_the_lower_forms_one_hop_away_eV": {"r²SCAN": 0.96, "HSE06": 0.88, "DD-PBE0": 0.57, "HISS": 0.52, "HSE06, relaxed": 0.86}, "stable_charge_at_the_conduction_edge,_before_any_hop": {"r²SCAN": "+1", "HSE06": "+1", "DD-PBE0": "+1", "HISS": "+1", "HSE06, relaxed": "+1"}, "those_methods_agree_on_it": true, "notes": ["At charge +1, the film doesn't go back once the defect is undone, but in r²SCAN stays 0.11 eV over where it began.", "At charge −1, in r²SCAN, the highest filled level lies over the conduction edge or within 0.3 eV of it, so in a larger cell the band may take its electrons.", "At charge −1, a start whose charge was trapped further off, and so doesn't count as this defect's, lay 0.3 eV lower in the search.", "At charge −1, the film doesn't go back once the defect is undone, but in r²SCAN stays 0.10 eV over where it began."], "note_on_the_runs": "A run of rough relaxations has up to four, with the time of all and the steps of the longest.", "run_times": ["rough r²SCAN relaxations of a search, in our DFT code, 53 runs (150 atoms): 77 to 1,603 s each on 4 vCPUs (AMD EPYC, AMD EPYC 9755, Intel Xeon).", "relaxations with a learned potential, and not DFT, 2 runs (150 atoms): 7 to 10 s each on one shared H100.", "r²SCAN relaxation and single point, in our DFT code, 5 runs (150 atoms): 178 to 497 s each on 8 vCPUs (AMD EPYC, Intel Xeon).", "single points in HSE06, DD-PBE0, HISS, with the search for lower states, in our DFT code, 3 runs (150 atoms): 48 to 56 s each on one H100.", "HSE06 relaxation and single point, in our DFT code, 3 runs (150 atoms): 22 to 28 s each on one H100.", "r²SCAN force constants by finite differences, in our DFT code, 3 runs (150 atoms): 139 to 249 s each on 8 vCPUs (AMD EPYC, Intel Xeon).", "the molecule O₂ in each method, in our DFT code (2 atoms): 44 s on one H200.", "the molecule H₂ in each method, in our DFT code (2 atoms): 56 s on one H200.", "single points in r²SCAN, HSE06, DD-PBE0, HISS, with the search for lower states, in our DFT code (150 atoms): 116 s on one H100.", "single points in HSE06, with the search for lower states, in our DFT code (150 atoms): 33 s on one H100."]}